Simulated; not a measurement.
{"material": "amorphous Si₁O₁.₄₅N₀.₃₆ on Ga₂AsP", "family": "amorphous insulators on silicon, germanium and other cubic channels", "design": {"channel": "Ga2AsP", "host": "Si", "guest": null, "share": 0.2, "nitrogen": 0.2}, "what": "one periodic stack of amorphous Si₁O₁.₄₅N₀.₃₆ and Ga₂AsP(001), with two interfaces", "formula": "Ga48As20N20O84P20Si51", "method": "A stack is periodic, with two abrupt interfaces on Ga₂AsP(001), and has no native oxide, interlayer, hydrogen or fixed charge. Both of the channel's faces end in Ga. The insulator has just enough extra anions to take the electrons of the faces' cut bonds. The channel is an unstrained, ordered cell of eight atoms, and not a random alloy. The insulator was melted and quenched between the faces by the learned potential PET-MAD, with every mass set to 25 u, under restraints that keep the channel whole, its back bonds free of anions, the anions apart and the film unpolarised. Then r²SCAN relaxed it for up to about eight steps at one k-point, with the channel's inner planes held, and lined up the two sides by the potentials at their atoms. The insulator's edges are medians over 6 cells of the glass alone, which PET-MAD quenched and r²SCAN relaxed. They are from PBE0 with 1/ε∞ of exact exchange, in one snapshot of PET-MAD's zero-point and 300 K vibrations. The channel's edges are HSE06's at r²SCAN's lattice, with the valence edge raised as spin–orbit coupling raises r²SCAN's. The code is our DFT code, but for the channel's lattice and spin–orbit shift and the glass's ε∞, which are VASP's.", "check_against_measurements": {"summary": "This method failed its check, against internal photoemission from one group on 12 channels and photoemission from seven groups on silicon. Between channels, a change in the insulator's conduction edge over the channel's valence edge was 0.68 eV off (root mean square), where 0.5 was allowed and predicting no change gives 0.70. A change of insulator was 0.69 eV off for electrons, against 0.64, and 0.87 for holes, against 0.92. Without silica, both were about twice as far off as predicting no change. Against internal photoemission, the conduction edges of insulators other than silica lay 0.5 eV too low on silicon, on average, and 0.5 eV too high on germanium. Barriers for holes were 0.7 eV too high on average, and Al₂O₃'s and HfO₂'s on silicon 0.9 to 2.3 eV too high. Nine of the alloy channels weren't compared, SiGe among them. The channel's gap, which the barrier for electrons subtracts, is unchecked, as are the density, the permittivity and the bonds.", "properties": {}}, "caveats": ["The potential feels no long-range field, and it sets where the ions near the interface end up, and so the interface's dipole. Melting eight pairs again in r²SCAN moved their mean barriers by up to 0.7 eV, and the standard errors leave that out.", "A stack has a gap if r²SCAN gives it over 0.3 eV at its one k-point. The others are averaged in, and the mean is unsound if they are the majority.", "By our own rule, a cell is partly crystallised if its cations' strongest Bragg peak is over half a perfect crystal's. Glassy ones have 0.15 to 0.4 of it, and some lie between.", "The hybrid's gaps of these glasses can miss those of real films by about 2 eV either way. Silica's is 9.9 eV against a measured 8.9 (Afanas'ev and Stesmans, 2000)."], "this_stack": {"electron_barrier_ev": 4.11, "hole_barrier_ev": 1.472, "r2scan_gap_at_one_k_point_ev": 0.082}, "mean_of_all_stacks": {"electron_barrier_ev": 3.496, "hole_barrier_ev": 2.09, "percent_with_a_gap": 60.0}, "partly_crystallised": false, "strongest_bragg_peak_of_the_cations": 0.217, "mean_atom_of_the_channel_faces": {"bonds_to_insulator_anions": 1.75, "bonds_to_insulator_cations": 0.188, "bonds_along_the_face": 0.0, "share_with_under_four_bonds": 0.375}, "largest_force_left_ev_angstrom": 0.111, "quench_ps": 13.8, "structure_from_learned_potential": {"lattice_angstrom": [[11.115, 0.0, 0.0], [0.0, 11.115, 0.0], [0.0, 0.0, 33.387]], "sites_fractional": [["Ga", 0.0514, 0.9979, 0.4105], ["Ga", 0.24, 0.2967, 0.4247], ["Ga", 0.9999, 0.4816, 0.4192], ["Ga", 0.2895, 0.7595, 0.4107], ["Ga", 0.4845, 0.9935, 0.4209], ["Ga", 0.7759, 0.2806, 0.4103], ["Ga", 0.4761, 0.4338, 0.4436], ["Ga", 0.7222, 0.7491, 0.399], ["P", 0.1243, 0.3842, 0.3728], ["As", 0.3652, 0.1402, 0.3822], ["P", 0.1421, 0.8607, 0.3704], ["As", 0.3995, 0.6076, 0.3757], ["P", 0.6195, 0.3821, 0.3787], ["As", 0.8891, 0.1182, 0.3792], ["P", 0.6122, 0.8963, 0.3699], ["As", 0.8807, 0.623, 0.377], ["Ga", 0.0085, 0.2501, 0.3332], ["Ga", 0.2533, 0.0103, 0.3336], ["Ga", 0.0054, 0.7461, 0.3319], ["Ga", 0.2535, 0.5115, 0.3331], ["Ga", 0.5036, 0.2497, 0.3359], ["Ga", 0.7494, 0.0066, 0.3322], ["Ga", 0.501, 0.7457, 0.332], ["Ga", 0.7417, 0.5, 0.3339], ["P", 0.125, 0.125, 0.2913], ["As", 0.375, 0.375, 0.2913], ["P", 0.125, 0.625, 0.2913], ["As", 0.375, 0.875, 0.2913], ["P", 0.625, 0.125, 0.2913], ["As", 0.875, 0.375, 0.2913], ["P", 0.625, 0.625, 0.2913], ["As", 0.875, 0.875, 0.2913], ["Ga", 0.0044, 0.0, 0.2497], ["Ga", 0.2456, 0.25, 0.2497], ["Ga", 0.0044, 0.5, 0.2497], ["Ga", 0.2456, 0.75, 0.2497], ["Ga", 0.5044, 0.0, 0.2497], ["Ga", 0.7456, 0.25, 0.2497], ["Ga", 0.5044, 0.5, 0.2497], ["Ga", 0.7456, 0.75, 0.2497], ["P", 0.125, 0.375, 0.2081], ["As", 0.375, 0.125, 0.2081], ["P", 0.125, 0.875, 0.2081], ["As", 0.375, 0.625, 0.2081], ["P", 0.625, 0.375, 0.2081], ["As", 0.875, 0.125, 0.2081], ["P", 0.625, 0.875, 0.2081], ["As", 0.875, 0.625, 0.2081], ["Ga", 0.0044, 0.25, 0.1665], ["Ga", 0.2456, 0.0, 0.1665], ["Ga", 0.0044, 0.75, 0.1665], ["Ga", 0.2456, 0.5, 0.1665], ["Ga", 0.5044, 0.25, 0.1665], ["Ga", 0.7456, 0.0, 0.1665], ["Ga", 0.5044, 0.75, 0.1665], ["Ga", 0.7456, 0.5, 0.1665], ["P", 0.125, 0.125, 0.1248], ["As", 0.375, 0.375, 0.1248], ["P", 0.125, 0.625, 0.1248], ["As", 0.375, 0.875, 0.1248], ["P", 0.625, 0.125, 0.1248], ["As", 0.875, 0.375, 0.1248], ["P", 0.625, 0.625, 0.1248], ["As", 0.875, 0.875, 0.1248], ["Ga", 0.0075, 0.9954, 0.0825], ["Ga", 0.2439, 0.2562, 0.0844], ["Ga", 0.0027, 0.5035, 0.0828], ["Ga", 0.2385, 0.7523, 0.0826], ["Ga", 0.5002, 0.0058, 0.0864], ["Ga", 0.748, 0.2497, 0.0839], ["Ga", 0.509, 0.4979, 0.0851], ["Ga", 0.7481, 0.7474, 0.084], ["P", 0.1272, 0.3811, 0.0401], ["As", 0.3694, 0.127, 0.0449], ["P", 0.1162, 0.8703, 0.0353], ["As", 0.3832, 0.6308, 0.0466], ["P", 0.6184, 0.3656, 0.0427], ["As", 0.8879, 0.1307, 0.0419], ["P", 0.6277, 0.8837, 0.0481], ["As", 0.884, 0.6366, 0.0386], ["Ga", 0.0544, 0.2144, 0.004], ["Ga", 0.25, 0.0022, 0.001], ["Ga", 0.9813, 0.7727, 0.9835], ["Ga", 0.2619, 0.5059, 0.0051], ["Ga", 0.5209, 0.2065, 0.0023], ["Ga", 0.7449, 0.0073, 0.0073], ["Ga", 0.4656, 0.8052, 0.0145], ["Ga", 0.7635, 0.4803, 0.0122], ["O", 0.4324, 0.5772, 0.6901], ["N", 0.1196, 0.7006, 0.5892], ["O", 0.0848, 0.5357, 0.4606], ["O", 0.7857, 0.0115, 0.6376], ["Si", 0.0836, 0.962, 0.856], ["Si", 0.7194, 0.5961, 0.8646], ["O", 0.9938, 0.5169, 0.8104], ["O", 0.6209, 0.1769, 0.5234], ["N", 0.6502, 0.1161, 0.9799], ["O", 0.2706, 0.9912, 0.7606], ["O", 0.0509, 0.7068, 0.846], ["N", 0.5931, 0.4713, 0.9449], ["Si", 0.4564, 0.3957, 0.9399], ["N", 0.3162, 0.0533, 0.9151], ["O", 0.6935, 0.8828, 0.9145], ["O", 0.7479, 0.6626, 0.6313], ["O", 0.9006, 0.6462, 0.5515], ["N", 0.6374, 0.6996, 0.7023], ["Si", 0.1619, 0.0788, 0.7791], ["O", 0.591, 0.069, 0.4536], ["O", 0.3923, 0.2204, 0.8618], ["Si", 0.1764, 0.1219, 0.9211], ["O", 0.978, 0.1127, 0.5907], ["O", 0.0285, 0.7238, 0.7607], ["Si", 0.7739, 0.7986, 0.9433], ["O", 0.2201, 0.1729, 0.8125], ["Si", 0.2597, 0.1723, 0.5591], ["N", 0.2845, 0.6855, 0.4602], ["O", 0.3498, 0.4408, 0.6313], ["O", 0.7279, 0.9328, 0.7152], ["Si", 0.3177, 0.9095, 0.8965], ["Si", 0.7457, 0.1685, 0.5481], ["O", 0.6236, 0.1111, 0.6901], ["O", 0.7384, 0.5144, 0.7573], ["Si", 0.1264, 0.451, 0.8037], ["O", 0.2203, 0.9044, 0.86], ["Si", 0.0024, 0.176, 0.5442], ["Si", 0.0683, 0.3721, 0.6478], ["O", 0.0916, 0.7166, 0.6769], ["N", 0.0721, 0.1407, 0.7413], ["N", 0.487, 0.2437, 0.9411], ["O", 0.4116, 0.8076, 0.7201], ["Si", 0.3714, 0.7829, 0.4868], ["O", 0.7258, 0.2703, 0.9175], ["Si", 0.6598, 0.5811, 0.6031], ["O", 0.7769, 0.4854, 0.8898], ["Si", 0.7338, 0.4122, 0.9288], ["Si", 0.6022, 0.8552, 0.8028], ["O", 0.0985, 0.3449, 0.7735], ["O", 0.8262, 0.4274, 0.9657], ["O", 0.3998, 0.4317, 0.8972], ["Si", 0.6315, 0.1709, 0.9338], ["Si", 0.7354, 0.7948, 0.7269], ["O", 0.7408, 0.6783, 0.4889], ["Si", 0.4236, 0.6771, 0.8043], ["O", 0.736, 0.2363, 0.589], ["O", 0.7206, 0.286, 0.659], ["O", 0.2759, 0.1064, 0.5144], ["O", 0.8191, 0.6991, 0.858], ["O", 0.479, 0.2778, 0.4625], ["Si", 0.5887, 0.1951, 0.4768], ["O", 0.2034, 0.6285, 0.9729], ["O", 0.8057, 0.4646, 0.512], ["O", 0.0734, 0.0562, 0.6605], ["Si", 0.9895, 0.7574, 0.566], ["Si", 0.8323, 0.3414, 0.4895], ["O", 0.3835, 0.9127, 0.987], ["O", 0.2607, 0.8127, 0.9277], ["O", 0.0618, 0.3577, 0.6972], ["O", 0.6539, 0.9367, 0.8395], ["O", 0.6676, 0.6176, 0.5565], ["O", 0.6013, 0.6933, 0.428], ["Si", 0.0109, 0.0488, 0.7044], ["O", 0.019, 0.9096, 0.7176], ["O", 0.126, 0.2507, 0.5505], ["N", 0.8587, 0.7273, 0.7049], ["O", 0.6268, 0.3361, 0.7212], ["O", 0.715, 0.45, 0.6057], ["N", 0.1838, 0.2659, 0.6366], ["Si", 0.31, 0.5032, 0.8671], ["N", 0.223, 0.4029, 0.8408], ["Si", 0.1156, 0.1326, 0.622], ["Si", 0.1584, 0.0996, 0.4851], ["O", 0.0744, 0.0034, 0.8098], ["N", 0.5037, 0.6206, 0.7651], ["Si", 0.0577, 0.6491, 0.8005], ["Si", 0.2212, 0.5554, 0.4752], ["O", 0.5033, 0.9347, 0.7775], ["Si", 0.8634, 0.9893, 0.5965], ["Si", 0.9421, 0.7541, 0.876], ["Si", 0.7573, 0.4067, 0.7246], ["O", 0.3051, 0.7992, 0.5302], ["O", 0.3665, 0.4135, 0.9768], ["O", 0.5555, 0.5231, 0.4791], ["O", 0.4332, 0.6585, 0.9455], ["Si", 0.0179, 0.2917, 0.7367], ["O", 0.6729, 0.7008, 0.9629], ["O", 0.2196, 0.5751, 0.5238], ["N", 0.9257, 0.8611, 0.5925], ["N", 0.9146, 0.7426, 0.9287], ["O", 0.0764, 0.0533, 0.8943], ["O", 0.3023, 0.439, 0.454], ["O", 0.5224, 0.5986, 0.6175], ["Si", 0.654, 0.6114, 0.7787], ["O", 0.1877, 0.2466, 0.8956], ["O", 0.3248, 0.7778, 0.7906], ["N", 0.5709, 0.0829, 0.8976], ["O", 0.461, 0.263, 0.6604], ["O", 0.1877, 0.5809, 0.7914], ["N", 0.1515, 0.1223, 0.9713], ["O", 0.826, 0.8789, 0.9812], ["N", 0.371, 0.2439, 0.5805], ["Si", 0.3462, 0.2958, 0.6263], ["Si", 0.5942, 0.9384, 0.8837], ["O", 0.0392, 0.0722, 0.5122], ["Si", 0.1896, 0.7116, 0.5427], ["O", 0.1558, 0.9953, 0.451], ["O", 0.9576, 0.8946, 0.8659], ["O", 0.8749, 0.101, 0.7014], ["Si", 0.4315, 0.1476, 0.9019], ["O", 0.7883, 0.4935, 0.6859], ["O", 0.3891, 0.5793, 0.837], ["O", 0.1116, 0.5106, 0.6415], ["Si", 0.5734, 0.6233, 0.9364], ["Si", 0.7509, 0.0428, 0.6837], ["O", 0.782, 0.0312, 0.5578], ["N", 0.94, 0.3387, 0.6254], ["O", 0.2961, 0.6671, 0.6373], ["O", 0.5097, 0.7505, 0.4979], ["O", 0.4584, 0.8795, 0.8878], ["O", 0.1433, 0.2254, 0.4605], ["O", 0.2425, 0.5968, 0.8968], ["O", 0.6609, 0.5559, 0.8238], ["N", 0.8717, 0.2356, 0.5237], ["Si", 0.785, 0.6022, 0.5282], ["Si", 0.2526, 0.2559, 0.8508], ["O", 0.3846, 0.8804, 0.447], ["O", 0.8959, 0.3678, 0.4446], ["O", 0.5249, 0.757, 0.8276], ["Si", 0.4015, 0.569, 0.6426], ["Si", 0.7623, 0.6354, 0.6783], ["Si", 0.2849, 0.672, 0.9356], ["Si", 0.4914, 0.6798, 0.7172], ["Si", 0.5947, 0.2526, 0.6805], ["Si", 0.0051, 0.7644, 0.7126], ["O", 0.0697, 0.7774, 0.5239], ["O", 0.6113, 0.6529, 0.8915], ["O", 0.2046, 0.0675, 0.5905], ["O", 0.7151, 0.2745, 0.4645], ["Si", 0.601, 0.6602, 0.4749], ["N", 0.7039, 0.7675, 0.7767], ["Si", 0.7935, 0.3342, 0.6201], ["Si", 0.1503, 0.6492, 0.6363], ["Si", 0.373, 0.8843, 0.7604], ["O", 0.8725, 0.3248, 0.7403]]}, "structure_after_r2scan": {"lattice_angstrom": [[11.115, 0.0, 0.0], [0.0, 11.115, 0.0], [0.0, 0.0, 33.387]], "sites_fractional": [["Ga", 0.0446, 0.9928, 0.4108], ["Ga", 0.2396, 0.2894, 0.4239], ["Ga", 0.999, 0.4749, 0.4188], ["Ga", 0.2877, 0.759, 0.4096], ["Ga", 0.4843, 0.9878, 0.4202], ["Ga", 0.7752, 0.277, 0.4098], ["Ga", 0.4735, 0.4254, 0.4451], ["Ga", 0.723, 0.7442, 0.4003], ["P", 0.1249, 0.3801, 0.3721], ["As", 0.3651, 0.1361, 0.3819], ["P", 0.1387, 0.8597, 0.3697], ["As", 0.3981, 0.6059, 0.3748], ["P", 0.6187, 0.3793, 0.379], ["As", 0.8873, 0.1161, 0.3786], ["P", 0.6133, 0.8908, 0.37], ["As", 0.881, 0.6196, 0.3774], ["Ga", 0.0077, 0.2485, 0.3331], ["Ga", 0.2517, 0.0085, 0.3337], ["Ga", 0.0035, 0.7441, 0.3319], ["Ga", 0.2516, 0.5103, 0.3331], ["Ga", 0.5037, 0.248, 0.3361], ["Ga", 0.7482, 0.0049, 0.3325], ["Ga", 0.5002, 0.744, 0.3319], ["Ga", 0.74, 0.4988, 0.3345], ["P", 0.125, 0.125, 0.2913], ["As", 0.375, 0.375, 0.2913], ["P", 0.125, 0.625, 0.2913], ["As", 0.375, 0.875, 0.2913], ["P", 0.625, 0.125, 0.2913], ["As", 0.875, 0.375, 0.2913], ["P", 0.625, 0.625, 0.2913], ["As", 0.875, 0.875, 0.2913], ["Ga", 0.0044, 0.0, 0.2497], ["Ga", 0.2456, 0.25, 0.2497], ["Ga", 0.0044, 0.5, 0.2497], ["Ga", 0.2456, 0.75, 0.2497], ["Ga", 0.5044, 0.0, 0.2497], ["Ga", 0.7456, 0.25, 0.2497], ["Ga", 0.5044, 0.5, 0.2497], ["Ga", 0.7456, 0.75, 0.2497], ["P", 0.125, 0.375, 0.2081], ["As", 0.375, 0.125, 0.2081], ["P", 0.125, 0.875, 0.2081], ["As", 0.375, 0.625, 0.2081], ["P", 0.625, 0.375, 0.2081], ["As", 0.875, 0.125, 0.2081], ["P", 0.625, 0.875, 0.2081], ["As", 0.875, 0.625, 0.2081], ["Ga", 0.0044, 0.25, 0.1665], ["Ga", 0.2456, 0.0, 0.1665], ["Ga", 0.0044, 0.75, 0.1665], ["Ga", 0.2456, 0.5, 0.1665], ["Ga", 0.5044, 0.25, 0.1665], ["Ga", 0.7456, 0.0, 0.1665], ["Ga", 0.5044, 0.75, 0.1665], ["Ga", 0.7456, 0.5, 0.1665], ["P", 0.125, 0.125, 0.1248], ["As", 0.375, 0.375, 0.1248], ["P", 0.125, 0.625, 0.1248], ["As", 0.375, 0.875, 0.1248], ["P", 0.625, 0.125, 0.1248], ["As", 0.875, 0.375, 0.1248], ["P", 0.625, 0.625, 0.1248], ["As", 0.875, 0.875, 0.1248], ["Ga", 0.0082, 0.9946, 0.0815], ["Ga", 0.2441, 0.2546, 0.0837], ["Ga", 0.0019, 0.5033, 0.0819], ["Ga", 0.2372, 0.7526, 0.0816], ["Ga", 0.4994, 0.0059, 0.0855], ["Ga", 0.7477, 0.2487, 0.0831], ["Ga", 0.5075, 0.4988, 0.0843], ["Ga", 0.7472, 0.7473, 0.0832], ["P", 0.1247, 0.3771, 0.0395], ["As", 0.3659, 0.1234, 0.0432], ["P", 0.112, 0.8667, 0.0346], ["As", 0.3797, 0.6279, 0.0448], ["P", 0.6141, 0.3625, 0.0417], ["As", 0.8832, 0.1263, 0.0403], ["P", 0.6238, 0.8814, 0.0468], ["As", 0.8799, 0.6335, 0.037], ["Ga", 0.05, 0.2104, 0.0026], ["Ga", 0.2449, 0.9966, 0.9987], ["Ga", 0.9727, 0.7653, 0.9803], ["Ga", 0.2556, 0.5031, 0.0032], ["Ga", 0.516, 0.2046, 0.0003], ["Ga", 0.7392, 0.0035, 0.0046], ["Ga", 0.4627, 0.801, 0.0119], ["Ga", 0.7568, 0.4786, 0.0101], ["O", 0.4306, 0.5639, 0.6864], ["N", 0.1174, 0.6914, 0.5875], ["O", 0.0858, 0.5297, 0.4592], ["O", 0.7787, 0.001, 0.6346], ["Si", 0.0761, 0.9554, 0.8541], ["Si", 0.7063, 0.5934, 0.8623], ["O", 0.9843, 0.5056, 0.8088], ["O", 0.618, 0.1682, 0.522], ["N", 0.6454, 0.1146, 0.9778], ["O", 0.2593, 0.9847, 0.7578], ["O", 0.0358, 0.7005, 0.8426], ["N", 0.5836, 0.4676, 0.9435], ["Si", 0.4474, 0.3915, 0.9372], ["N", 0.3086, 0.0468, 0.9139], ["O", 0.6857, 0.8777, 0.9112], ["O", 0.7394, 0.6533, 0.6282], ["O", 0.9026, 0.6387, 0.547], ["N", 0.6259, 0.6965, 0.6989], ["Si", 0.1503, 0.0696, 0.7774], ["O", 0.595, 0.0633, 0.451], ["O", 0.3835, 0.2098, 0.8591], ["Si", 0.1697, 0.1175, 0.9194], ["O", 0.9732, 0.102, 0.5887], ["O", 0.0128, 0.7111, 0.7577], ["Si", 0.764, 0.7942, 0.9407], ["O", 0.2044, 0.1636, 0.8119], ["Si", 0.2549, 0.1586, 0.558], ["N", 0.2847, 0.68, 0.4583], ["O", 0.343, 0.433, 0.6252], ["O", 0.7156, 0.9291, 0.7127], ["Si", 0.3097, 0.9037, 0.8946], ["Si", 0.7426, 0.1587, 0.547], ["O", 0.6193, 0.1096, 0.6845], ["O", 0.728, 0.5108, 0.7552], ["Si", 0.1182, 0.4427, 0.8014], ["O", 0.2129, 0.8987, 0.858], ["Si", 0.9976, 0.167, 0.5429], ["Si", 0.0616, 0.3635, 0.6453], ["O", 0.0825, 0.7083, 0.6749], ["N", 0.0601, 0.1323, 0.7401], ["N", 0.4787, 0.2393, 0.9389], ["O", 0.397, 0.7969, 0.7166], ["Si", 0.3702, 0.7775, 0.4856], ["O", 0.7152, 0.269, 0.9151], ["Si", 0.6553, 0.5731, 0.5988], ["O", 0.7658, 0.4843, 0.8879], ["Si", 0.724, 0.4103, 0.9269], ["Si", 0.5899, 0.85, 0.7996], ["O", 0.0938, 0.3395, 0.77], ["O", 0.8178, 0.4259, 0.9635], ["O", 0.3972, 0.4258, 0.8934], ["Si", 0.6233, 0.1674, 0.9314], ["Si", 0.7237, 0.7905, 0.724], ["O", 0.7402, 0.6736, 0.4851], ["Si", 0.4115, 0.6715, 0.8012], ["O", 0.7333, 0.2223, 0.5884], ["O", 0.7045, 0.2964, 0.6547], ["O", 0.2712, 0.0926, 0.5131], ["O", 0.8042, 0.6983, 0.8553], ["O", 0.4775, 0.2676, 0.4608], ["Si", 0.5888, 0.1872, 0.4756], ["O", 0.1939, 0.6261, 0.9719], ["O", 0.8001, 0.4618, 0.5082], ["O", 0.0672, 0.0485, 0.6593], ["Si", 0.9888, 0.7496, 0.5639], ["Si", 0.8301, 0.3357, 0.4889], ["O", 0.3794, 0.9083, 0.9851], ["O", 0.2515, 0.8063, 0.9254], ["O", 0.0534, 0.344, 0.6943], ["O", 0.6404, 0.9332, 0.836], ["O", 0.6652, 0.62, 0.553], ["O", 0.5989, 0.6772, 0.4249], ["Si", 0.002, 0.0405, 0.7028], ["O", 0.0103, 0.9012, 0.7158], ["O", 0.1233, 0.2388, 0.548], ["N", 0.8468, 0.7249, 0.7011], ["O", 0.6199, 0.329, 0.7194], ["O", 0.7185, 0.4443, 0.5964], ["N", 0.1773, 0.258, 0.6333], ["Si", 0.3015, 0.4966, 0.865], ["N", 0.2154, 0.3955, 0.8385], ["Si", 0.1089, 0.1235, 0.6206], ["Si", 0.1536, 0.0906, 0.4842], ["O", 0.064, 0.9898, 0.8074], ["N", 0.4921, 0.6137, 0.7621], ["Si", 0.0448, 0.6388, 0.7979], ["Si", 0.2215, 0.5505, 0.4741], ["O", 0.4911, 0.9267, 0.7734], ["Si", 0.8588, 0.9785, 0.5942], ["Si", 0.9298, 0.7476, 0.8736], ["Si", 0.7489, 0.403, 0.7228], ["O", 0.3071, 0.79, 0.5293], ["O", 0.3535, 0.4099, 0.9728], ["O", 0.5508, 0.5188, 0.4795], ["O", 0.4229, 0.6539, 0.9444], ["Si", 0.0089, 0.2843, 0.7347], ["O", 0.661, 0.6994, 0.961], ["O", 0.2223, 0.5686, 0.5225], ["N", 0.9211, 0.8504, 0.5902], ["N", 0.9019, 0.7331, 0.9261], ["O", 0.0718, 0.0524, 0.8909], ["O", 0.3017, 0.4333, 0.4523], ["O", 0.5166, 0.5841, 0.6127], ["Si", 0.6423, 0.607, 0.7764], ["O", 0.1846, 0.2437, 0.8951], ["O", 0.3121, 0.771, 0.7873], ["N", 0.563, 0.0777, 0.8957], ["O", 0.4514, 0.2598, 0.6588], ["O", 0.1758, 0.5737, 0.7884], ["N", 0.1438, 0.1159, 0.9697], ["O", 0.8182, 0.875, 0.9781], ["N", 0.3671, 0.2307, 0.5785], ["Si", 0.3395, 0.2873, 0.6237], ["Si", 0.5855, 0.9341, 0.8807], ["O", 0.0309, 0.065, 0.5094], ["Si", 0.1898, 0.704, 0.5419], ["O", 0.1518, 0.9855, 0.45], ["O", 0.9518, 0.8887, 0.8664], ["O", 0.8669, 0.0939, 0.6979], ["Si", 0.4231, 0.1411, 0.8999], ["O", 0.7788, 0.4899, 0.6839], ["O", 0.3744, 0.5765, 0.8344], ["O", 0.1073, 0.5018, 0.6405], ["Si", 0.5626, 0.6193, 0.9347], ["Si", 0.7433, 0.0352, 0.6804], ["O", 0.7807, 0.021, 0.5546], ["N", 0.9348, 0.3295, 0.6221], ["O", 0.2914, 0.6581, 0.6359], ["O", 0.5112, 0.7507, 0.4939], ["O", 0.4501, 0.8749, 0.8853], ["O", 0.1411, 0.2153, 0.4583], ["O", 0.2339, 0.5862, 0.8962], ["O", 0.6487, 0.5511, 0.8216], ["N", 0.8676, 0.2295, 0.5226], ["Si", 0.7831, 0.5994, 0.5254], ["Si", 0.2437, 0.2484, 0.849], ["O", 0.3807, 0.8768, 0.4453], ["O", 0.8954, 0.3601, 0.4436], ["O", 0.5127, 0.7515, 0.8243], ["Si", 0.3964, 0.5583, 0.6392], ["Si", 0.7507, 0.6311, 0.6757], ["Si", 0.2751, 0.6661, 0.9342], ["Si", 0.4807, 0.6714, 0.714], ["Si", 0.5865, 0.251, 0.6779], ["Si", 0.9937, 0.7564, 0.7102], ["O", 0.0723, 0.7716, 0.5223], ["O", 0.598, 0.6485, 0.8895], ["O", 0.1975, 0.0555, 0.5893], ["O", 0.7129, 0.2695, 0.4634], ["Si", 0.599, 0.6539, 0.4728], ["N", 0.692, 0.762, 0.7737], ["Si", 0.7882, 0.3298, 0.6167], ["Si", 0.1453, 0.6405, 0.6351], ["Si", 0.3604, 0.8761, 0.7568], ["O", 0.8646, 0.3216, 0.7381]]}, "definitions": "The barrier for holes is the channel's valence edge less the insulator's, and that for electrons is the insulator's conduction edge less the channel's. By our own rule, the glass's valence edge passes over one filled level for every 20 anions, which in oxides usually puts it 0.2 to 0.7 eV under the highest, and with nitrogen can put it further. Its conduction edge passes over up to as many empty levels that are spread over fewer than ten atoms.", "run_times": ["r²SCAN and HSE06 on the channel's crystal in our DFT code (8 atoms): 49 s on 16 vCPUs (AMD EPYC).", "melt, quench and vibrations of the glass with PET-MAD, 6 runs (121 atoms): 1,526 to 1,768 s each on 4 vCPUs (Intel Xeon).", "r²SCAN relaxation of the glass in our DFT code, 6 runs (121 atoms): 119 to 493 s each on 16 vCPUs (AMD EPYC, Intel Xeon).", "levels of the glass in our DFT code, once with HSE06 and twice with dielectric-dependent PBE0, 6 runs (121 atoms): 172 to 542 s each on 16 vCPUs (AMD EPYC, Intel Xeon).", "melt and quench of the insulator on the channel with PET-MAD, 10 runs (243 atoms): 580 to 2,137 s each on 16 vCPUs (AMD EPYC, Intel Xeon).", "r²SCAN relaxation of the stack in our DFT code, 10 runs (243 atoms): 220 to 588 s each on 16 vCPUs (AMD EPYC, Intel Xeon)."]}